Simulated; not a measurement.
{"formula": "NaLi2CuBr4", "space_group": "I-42m", "property": "point defect", "of": {"defect": "Mg on Li's site"}, "method": {"name": "DD-RSH-CAM supercell at one k-point, with the atoms held where r²SCAN+rVV10 left them after a search in PBEsol, and corrected for its size", "program": "VASP 6.6.1, with our DFT code for the band gap and the permittivities, and pydefect 0.10.1 for the correction", "known_error": "Seventeen donors' levels were 0.19 eV from measured ones on average, but the six deeper than 0.1 eV were 0.4 off and the worst 1.7."}, "notes": ["Charges from +1 to −1 were calculated, in a supercell of 48 atoms whose images lie 11.1 Å apart. There, at one mean-value k-point, away from Γ, VASP relaxed eleven defect structures with PBEsol, and then, with r²SCAN+rVV10, the best at each charge that the defect held. A relaxation stops, often at its first step in the second functional, once it is predicted to gain under 4 meV more in the first or 8 meV in the second, and that gain is counted. One that runs out of steps may have up to 50 meV left. The size correction (after Kumagai and Oba) uses a static permittivity of 4.7.", "This Mg has its usual valence at a charge of +1, so at −1 the last electrons may be trapped on the host's atoms beside it, or lie in its own 3s shell. Only the nearest neighbours are listed, so longer bonds may be left out.", "The remaining notes are on the crystal's structure and ground state.", "r²SCAN binds monovalent Cu in halides too weakly against divalent Cu and the metal, by 0.3 to 0.5 eV for each Cu atom in our tests against measurement. So it makes the real CuCl, CuBr and CuI unstable, and halides with less Cu too stable.", "r²SCAN+rVV10 puts Cu's and Ag's filled d levels too high, so such a compound's gap is typically 1 to 2 eV too narrow, and can close."], "caution": "Some of these results are doubtful; see the notes after them.", "values": {"host_band_gap_eV": 6.67, "stable_charges": [1, -1], "further_charges_may_be_stable": true, "transition_levels": [{"charges": "+1/-1", "above_valence_band_eV": 5.37, "below_conduction_band_eV": 1.29}]}, "structure": {"cell": {"a": 6.039, "c": 11.353}, "sites": [["Na", "2a", 0, 0, 0], ["Li", "4d", 0, 0.5, 0.25], ["Cu", "2b", 0, 0, 0.5], ["Br", "8i", 0.2263, 0.2263, 0.3675]], "relaxed_in": "r²SCAN+rVV10", "starting_structure": "a calculated one from the Alexandria database"}, "ground_state": {"method": "r²SCAN+rVV10", "program": "our DFT code", "energy_above_hull_meV_per_atom": 66, "magnetic_order": "none"}, "notes_on_the_results": {"notes": ["VASP then ran DD-RSH-CAM on three of the defect's structures and on the perfect cell, with the atoms held. Those are the states that were stable in r²SCAN or might become so, and the hybrid hasn't tested any other charge. The valence-band top is the perfect cell's highest level, moved by r²SCAN's step from its k-point to the true top, and the gap of 6.7 eV is DD-RSH-CAM's by our DFT code. DD-RSH-CAM's share of exact exchange falls from 100% at short range to 34% at long range, which is the inverse of the crystal's electronic permittivity, and is half way between at 0.4 Å. In our tests DD-RSH-CAM gives Cu₂O its measured gap, but makes those of CuCl, CuBr and CuI 0.5 to 0.8 eV too wide.", "As the Fermi level rises through the gap, the defect's charge goes from +1 to −1. (+1/−1) lies 5.37 eV above the valence-band top and 1.29 eV below the conduction-band bottom. It takes more than one electron at once, but there the charge 0 lies 0.05 eV higher, so near that a negative U isn't shown.", "Counting from the valence-band top, the study from r²SCAN+rVV10's energies, in HSE06's gap of 4.0 eV, has (+1/0) at 3.12 eV; (0/−1) at 3.13 eV. That puts (+1/0) 0.91 eV and (0/−1) 0.90 eV below HSE06's conduction-band bottom.", "At a charge of +1, it has 4 Br at 2.52 Å, where Li had 4 Br at 2.53 Å. At a charge of −1, it has 1 Cu at 2.41 Å and 4 Br at 2.69 to 2.89 Å, where Li had 4 Br at 2.53 Å, and lies 0.8 Å off the site, and one Cu atom has moved 1.6 Å towards the defect's site.", "At a charge of −1 at least one starting structure didn't settle, or rearranged the whole cell, and is left out."]}, "run_times": {"this_property": ["Our DFT code, r²SCAN DFPT permittivity and Born charges with their ground state (8 atoms, 75 k-points, further k-points of its own for the field's response): 10 s on 4 vCPUs (AMD EPYC).", "Our DFT code, RPA@r²SCAN dielectric matrix at one q-point with its ground state (8 atoms, 4 k-points, 863 empty bands, 150 eV screening cutoff): 8 s on 16 vCPUs (AMD EPYC).", "Our DFT code, DD-RSH-CAM single point (8 atoms, 75 k-points): 20 s on 16 vCPUs (AMD EPYC).", "Our DFT code, r²SCAN single point, 2 runs (8 atoms): 10 s (75 k-points) and 13 s (200 k-points) on 4 vCPUs (Intel Xeon).", "Our DFT code, r²SCAN single point with band energies, 3 runs (8 atoms): from 11 s (75 k-points, bands at 3 k-points) to 16 s (75 k-points, bands at 49 k-points) on 4 vCPUs (Intel Xeon), summing to 40 s.", "Our DFT code, HSE06 single point (8 atoms, 75 k-points): 33 s on 16 vCPUs (Intel Xeon).", "Our DFT code, r²SCAN DFPT Γ-point phonons, permittivity and Born charges with their ground state (8 atoms, 75 k-points, further k-points of its own for the field's response): 25 s on 16 vCPUs (Intel Xeon).", "pydefect, finite-size charge corrections, 12 runs: 1 to 2 s each on 4 vCPUs (Intel Xeon), summing to 23 s.", "Its runs, timed or not, include those on the perfect crystal, and the semilocal search for the defect's structures."]}}